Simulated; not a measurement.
{"formula": "C2H10Co2F4N2O6P2", "space_group": "C2/c", "property": "magnetic ground state among collinear orders", "method": {"name": "r²SCAN+rVV10", "program": "dft", "known_error": "On insulators without a U in our tests, it told rightly whether a magnet has a net moment or is an antiferromagnet in 124 of 135, missed measured ordered moments by 0.4 μB on average, and gave an order to 9 of 22 that really have none. Its competing phases and elements may have used any of our builds. Put on one zero, their energies agreed within 0.13 meV per atom in nine of ten, but about one magnetic run in fifty ended in another state."}, "notes": ["The moments are spins alone, and a site's is that within a sphere whose radius is about 0.4 of its atom's shortest bond.", "A label such as O2 counts that element's sites, in the structure's order.", "Without a U, the gap in r²SCAN+rVV10 of a compound with moments on an open d shell can be several times too narrow."], "caution": "Some of these results are doubtful; see the notes after them.", "values": {"magnetic_order": "antiferromagnetic", "kind_of_order_is_decided_in_this_method": true, "net_moment_μB_per_formula_unit": 0.0, "site_moments_μB": {"Co": [2.59, -2.59], "O2": [0.05, -0.05], "F2": [0.09, -0.09]}, "list_of_orders": [{"order": "the ground state's order (spins opposed in none of the Co–Co pairs at 2.82 Å, all at 3.67 Å, all at 5.02 Å and half at 8.45 Å)", "energy_meV_per_magnetic_atom": -3.7}, {"order": "spins opposed in none of the Co–Co pairs at 2.82 Å, all at 3.67 Å, none at 5.02 Å and half at 8.45 Å", "energy_meV_per_magnetic_atom": -3.5}, {"order": "spins opposed in none of the Co–Co pairs at 2.82 Å, none at 3.67 Å, all at 5.02 Å and all at 8.45 Å", "energy_meV_per_magnetic_atom": -0.9}, {"order": "spins opposed in none of the Co–Co pairs at 2.82 Å, none at 3.67 Å, all at 5.02 Å and none at 8.45 Å", "energy_meV_per_magnetic_atom": -0.9}, {"order": "parallel spins", "energy_meV_per_magnetic_atom": 0}, {"order": "spins opposed in all of the Co–Co pairs at 2.82 Å, all at 3.67 Å, none at 5.02 Å and none at 8.45 Å", "energy_meV_per_magnetic_atom": 1.4}]}, "structure": {"cell": {"a": 5.573, "b": 16.751, "c": 11.592, "beta": 93.54}, "sites": [["N", "8f", 0.2498, 0.1471, 0.4379], ["H", "8f", -0.0048, 0.238, 0.4442], ["H", "8f", 0.0677, 0.363, 0.5646], ["H", "8f", 0.1678, 0.1229, 0.3634], ["H", "8f", 0.1904, 0.1153, 0.5076], ["H", "8f", 0.2477, 0.2377, 0.6315], ["Co", "8f", 0.215, 0.4695, 0.821], ["C", "8f", 0.1904, 0.2325, 0.4452], ["P", "8f", 0.1984, 0.0764, 0.9029], ["O", "8f", 0.0679, 0.0588, 0.6159], ["O", "8f", 0.1395, 0.4822, 0.1548], ["O", "8f", 0.2268, 0.4054, 0.9722], ["F", "4e", 0, 0.0868, 0.25], ["F", "4e", 0, 0.6166, 0.25], ["F", "8f", 0.2345, 0.1587, 0.8398]], "relaxed_in": "r²SCAN+rVV10", "starting_structure": "a measured one from the Crystallography Open Database"}, "ground_state": {"method": "r²SCAN+rVV10", "program": "dft", "energy_above_hull_meV_per_atom": 40}, "notes_on_the_results": {"notes": ["By their coarse meshes of k-points, the list's energies can be several meV off.", "Spins are parallel out to 2.82 Å, and opposed in all of the Co–Co pairs at 3.67 Å and in all at 5.02 Å. The spins form alternating (1 1 −2) layers, 4.0 Å apart.", "This is the lowest state found from 14 collinear starts. The list's distances and energies, per Co, are from rougher runs with fewer k-points, on the structure relaxed from parallel spins. With the two compared states relaxed and with the full k-points, this state lies 3.7 meV per Co below parallel spins. The list leaves out further states, from 0.0 up."]}}